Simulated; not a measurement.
{"formula": "Nb4GaC2", "space_group": "Cmcm", "property": "relaxed structure and formation energy", "method": {"name": "r²SCAN", "program": "dft", "known_error": "On alloys and other crystals with few anions or none in our tests, it missed measured formation enthalpies by 0.05 eV per atom and volumes by 1.5% on average. Its competing phases and elements may have used any of our builds. Put on one zero, their energies agreed within 0.13 meV per atom in nine of ten, but about one magnetic run in fifty ended in another state."}, "notes": ["A learned potential took the relaxation's first steps, and DFT finished it. No distortion of lower symmetry was looked for, except any that an order of spins or orbitals brings, so the crystal may be unstable against one.", "The hull is built from a list of measured and predicted phases of these elements, in the same method. Most of those were relaxed by a learned potential and then loosely by DFT, which in a few left the potential's cell as it was.", "In our tests the cohesive energies of 22 transition metals missed by 0.4 eV per atom on average, and a compound carries its elements' errors in proportion.", "The states at the Fermi level are averaged over about 0.1 eV.", "A label such as Nb1 counts that element's sites, in the structure's order.", "The formation energy is relative to bcc Nb, α-Ga and graphite.", "Our list of phases has no other structure of this formula, so none was compared."], "structure": {"cell": {"a": 3.301, "b": 10.566, "c": 11.196}, "sites": [["Nb", "4a", 0, 0, 0], ["Nb", "4c", 0, 0.4182, 0.25], ["Nb", "8f", 0, 0.2628, 0.6077], ["Ga", "4c", 0, 0.1067, 0.25], ["C", "8f", 0, 0.3638, 0.0615]], "relaxed_in": "r²SCAN", "before_relaxation": {"source": "a calculated one from the Alexandria database", "space_group": "Cmcm", "cell": {"a": 3.315, "b": 10.655, "c": 11.252}, "sites": [["Nb", "4a", 0, 0, 0], ["Nb", "4c", 0, 0.4186, 0.25], ["Nb", "8f", 0, 0.2619, 0.6075], ["Ga", "4c", 0, 0.1074, 0.25], ["C", "8f", 0, 0.3643, 0.0614]]}}, "values": {"formation_energy_eV_per_atom": -0.595, "energy_above_hull_meV_per_atom": 26, "cohesive_energy_eV_per_atom": 6.85, "band_gap_eV": 0.0, "states_at_fermi_level_per_eV_per_atom": 0.42, "unenhanced_sommerfeld_coefficient_mJ_per_K2_per_mol_of_atoms": 1.0, "density_g_per_cm3": 7.91, "volume_Å3_per_atom": 13.95, "magnetic_order": "none", "dimensions_of_bonding": 3, "is_polar": false, "nearest_neighbours_Å": {"Nb–C": 2.17, "Nb–Ga": 2.59}, "neighbours": {"Nb1": "4 C at 2.30 Å, 2 Ga at 3.02 Å and 12 Nb at 3.03 to 3.36 Å", "Nb2": "2 C at 2.19 Å (150° apart), 2 Ga at 2.59 Å and 10 Nb (4 at 2.99, 2 at 3.30 and 4 at 3.36 Å) [1 more Ga at 3.29 Å]", "Nb3": "3 C (1 at 2.17 and 2 at 2.19 Å), 2 Ga at 2.68 Å and 10 Nb at 2.94 to 3.30 Å", "Ga": "8 Nb (2 at 2.59, 4 at 2.68 and 2 at 3.02 Å)", "C": "6 Nb (1 at 2.17, 3 at 2.19 and 2 at 2.30 Å) [CNb₆ octahedron, angles 85 to 98°]"}, "shortest_distances_of_other_pairs_Å": {"Ga–Ga": 3.3}, "lowest_mixture_of_other_formulas": [{"formula": "Nb3GaC", "space_group": "Cmcm", "share_of_atoms": 0.571, "formation_energy_eV_per_atom": -0.582, "structure_is_from": "OQMD"}, {"formula": "Nb6C5", "space_group": "C2/m", "share_of_atoms": 0.314, "formation_energy_eV_per_atom": -0.699, "structure_is_from": "the Materials Project"}, {"formula": "Nb2GaC", "space_group": "P6_3/mmc", "share_of_atoms": 0.114, "formation_energy_eV_per_atom": -0.604, "structure_is_from": "the Materials Project"}], "energy_above_that_mixture_meV_per_atom": 26}, "notes_on_the_results": {"notes": ["Through its 4 C, Nb1 shares edges with 4 Nb, and corners with 12 Nb (Nb–C–Nb 93 to 176°). Through its 2 C, Nb2 shares corners with 10 Nb (Nb–C–Nb 86 to 166°). Through its 3 C, Nb3 shares edges with 3 Nb, and corners with 9 Nb (Nb–C–Nb 86 to 176°). That count leaves out Ga.", "No lower state came from starting with parallel or opposed spins."]}, "run_times": {"relaxation_and_ground_state": ["The learned potential PET-MAD, first guess at the structure, which DFT may not use (14 atoms): 13 s on 4 vCPUs (AMD EPYC).", "r²SCAN single point, 2 runs (14 atoms): 15 s (192 k-points, light settings) and 16 s (48 k-points, spin-polarised) on 4 vCPUs (AMD EPYC).", "r²SCAN single point, 9 runs: from 6 s (14 atoms, 192 k-points, spin-polarised, light settings) to 21 s (28 atoms, 96 k-points, spin-polarised, light settings) on 16 vCPUs, summing to 2.3 min.", "r²SCAN relaxation (14 atoms, 192 k-points, 6 steps): 11 s on 16 vCPUs (AMD EPYC).", "r²SCAN single point with band energies (14 atoms, 240 k-points, bands at 223 k-points): 15 s on 16 vCPUs (AMD EPYC).", "Together these used 47 vCPU-minutes."]}}